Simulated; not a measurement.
{"formula": "C30H28S2", "space_group": "P-1", "property": "spin–orbit splittings at the band edges", "method": {"name": "r²SCAN with spin–orbit coupling", "program": "dft", "known_error": "In our tests on 11 semiconductors with no atom heavier than tellurium, r²SCAN's split-off energies were typically 5% under the measured ones (in Carrier and Wei, arXiv:cond-mat/0403409), while its gaps are usually too narrow, and its spin splittings have had only one test against measurement (Sakano et al., arXiv:1205.3005)."}, "notes": ["The bands, and so the gap, were made self-consistent with spin–orbit coupling, with no atom moved.", "The crystal has an inversion, which with time reversal keeps every level twofold, so no band's spins are split.", "Coordinates of k are in the reciprocal axes of the conventional cell.", "The remaining notes are on the crystal's structure and ground state.", "In a crystal of molecules, the gap in r²SCAN+rVV10 was typically 35 to 45% narrower than by G₀W₀ in our tests."], "values": {"r²SCAN_gap_without_the_coupling_eV": 2.81, "r²SCAN_gap_with_the_coupling_eV": 2.81, "valence_top_at": "zone-boundary point k = (0, 0, 0.5)", "conduction_bottom_at": "zone-boundary point k = (0, 0, 0.5)", "valence_spin_splitting_meV": 0, "valence_spin_splitting_coefficient_α_eV_Å": 0, "conduction_spin_splitting_meV": 0, "conduction_spin_splitting_coefficient_α_eV_Å": 0}, "structure": {"cell": {"a": 6.061, "b": 7.58, "c": 12.844, "alpha": 101.76, "beta": 95.16, "gamma": 96.43}, "sites": [["C", "2i", 0.0053, 0.0703, 0.1565], ["C", "2i", 0.0298, 0.6453, 0.724], ["C", "2i", 0.0646, 0.5327, 0.3299], ["C", "2i", 0.092, 0.2475, 0.2063], ["C", "2i", 0.1055, 0.3148, 0.9148], ["C", "2i", 0.1495, 0.6859, 0.3729], ["C", "2i", 0.1618, 0.0208, 0.4136], ["C", "2i", 0.2041, 0.0087, 0.826], ["C", "2i", 0.244, 0.7207, 0.7089], ["C", "2i", 0.2525, 0.8635, 0.4201], ["C", "2i", 0.2935, 0.207, 0.8767], ["C", "2i", 0.3282, 0.8984, 0.7592], ["C", "2i", 0.4089, 0.2978, 0.7959], ["C", "2i", 0.4654, 0.2151, 0.9735], ["C", "2i", 0.4675, 0.9076, 0.4812], ["H", "2i", 0.028, 0.695, 0.1501], ["H", "2i", 0.0006, 0.0301, 0.3734], ["H", "2i", 0.0337, 0.2696, 0.9814], ["H", "2i", 0.1061, 0.991, 0.1045], ["H", "2i", 0.1718, 0.4582, 0.943], ["H", "2i", 0.2569, 0.304, 0.1931], ["H", "2i", 0.2954, 0.2895, 0.7235], ["H", "2i", 0.3418, 0.6396, 0.656], ["H", "2i", 0.3924, 0.1506, 0.0333], ["H", "2i", 0.3916, 0.8526, 0.0503], ["H", "2i", 0.4636, 0.4415, 0.8315], ["H", "2i", 0.4926, 0.9524, 0.7436], ["H", "2i", 0.4432, 0.7631, 0.2271], ["H", "2i", 0.4726, 0.6434, -0.0113], ["S", "2i", 0.3309, 0.2159, 0.4796]], "relaxed_in": "r²SCAN+rVV10", "starting_structure": "a measured one from the Crystallography Open Database"}, "ground_state": {"method": "r²SCAN+rVV10", "program": "dft", "energy_above_hull_meV_per_atom": 185, "magnetic_order": "none"}, "notes_on_the_results": {"notes": ["Without the coupling, neither edge is a threefold level that lies clear of the other bands, so no split-off energy is given.", "The remaining notes are on the crystal's structure and ground state.", "Its volume ends 5% smaller than in the measured structure from which it began. The calculation leaves out thermal and zero-point expansion."]}, "run_times": {"this_property": ["r²SCAN single point, 2 runs (60 atoms): 7 s (18 k-points) and 14 s (72 k-points) on 16 vCPUs (AMD EPYC).", "r²SCAN single point with band energies, 2 runs (60 atoms, 18 k-points): 14 s (bands at 48 k-points) and 23 s (bands at 103 k-points) on 16 vCPUs (AMD EPYC).", "r²SCAN+SOC single point with band energies (60 atoms, 18 k-points, with a search for the band edges over many further k-points): 23 s on 16 vCPUs (AMD EPYC).", "Together these used 22 vCPU-minutes."]}}